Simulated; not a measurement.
{"formula": "LaMg2Rh2", "space_group": "I4/mmm", "property": "plasma frequency and Fermi velocity", "method": {"name": "r²SCAN", "program": "The DFT code and BoltzTraP2 26.3.1", "known_error": "In our tests on 28 metals, its plasma frequencies missed the measured ones by 13% in the median and were mostly too high, most of all in the magnets Fe and FeSn, at 1.7 and 2.6 times the measured."}, "notes": ["BoltzTraP2 interpolated the bands from 187 irreducible k-points. The sums over the Fermi surface are at 300 K, without spin–orbit coupling. The plasma frequency is Drude's, unscreened. All electrons are taken to have one mean free path λ, which isn't calculated. Correlations that make electrons heavier are left out."], "values": {"plasma_frequency_eV": 4.16, "rms_fermi_velocity_1e5_m_per_s": 5.56, "resistivity_times_mean_free_path_1e-16_ohm_m2": 17.0, "lowest_plasma_frequency_eV": 3.57, "highest_plasma_frequency_eV": 5.13, "resistivity_times_mean_free_path_along_best_axis_1e-16_ohm_m2": 11.4, "resistivity_times_mean_free_path_along_worst_axis_1e-16_ohm_m2": 22.5}, "structure": {"cell": {"a": 4.151, "c": 11.855}, "sites": [["La", "2a", 0, 0, 0], ["Mg", "4d", 0, 0.5, 0.25], ["Rh", "4e", 0, 0, 0.3927]], "relaxed_in": "r²SCAN", "starting_structure": "a calculated one from the Alexandria database"}, "ground_state": {"method": "r²SCAN", "program": "dft", "energy_above_hull_meV_per_atom": 57, "magnetic_order": "none"}, "notes_on_the_results": {"notes": ["The plasma frequency is 3.57 eV in the ab plane and 5.13 along c, with a root mean square of 4.16. On their own k-mesh, these sums have 0.44 states per eV and atom at the Fermi level.", "The resistivity times λ is 22.5 × 10⁻¹⁶ Ω m² in the ab plane and 11.4 along c, with a harmonic mean of 17.0.", "The remaining notes are on the crystal's structure and ground state.", "Another structure of this formula, one from Alexandria in space group P4/mbm, lies 11 meV per atom below the crystal."]}, "run_times": {"this_property": ["r²SCAN single point with band energies, 3 runs (5 atoms, 512 k-points): from 15 s (bands at 87 k-points) to 21 s (bands at 320 k-points) on 4 vCPUs (Intel Xeon), summing to 52 s.", "BoltzTraP2, band interpolation and Boltzmann transport, 2 runs (5 atoms, 5 bands): 8 s (187 irreducible k-points) and 10 s (87 irreducible k-points) on 4 vCPUs (AMD EPYC).", "Together these used 4.7 vCPU-minutes."]}}